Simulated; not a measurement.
{"property": "charge levels of a point defect", "host": "α-Al₂O₃", "formula": "Al2O3", "space_group": "R-3c", "defect": "Ga on a site of Al", "symbol": "Ga_Al", "method": "The defects' values and the gaps are calculated by DFT, and not measured. The main ones are the hybrid HSE06's, with PBE0's and r²SCAN's beside them where those were obtained. The program is the DFT code, a plane-wave PAW code, at 420 eV, with one mean-value k-point in each supercell. In every functional the cell is held at r²SCAN's lattice, and the host's sites and the distances between them are r²SCAN's. At each charge r²SCAN relaxed many starts in the small cell (sites, bonds made or broken, spins and random moves), and the best of those in the main cell. HSE06 then relaxed the best few at the charges that might be stable, with further starts where a carrier might settle on one atom. PBE0, whose gap is wider, relaxed HSE06's lowest states again. Charged cells have Kumagai and Oba's correction (Phys. Rev. B 89, 195205), by our own code, with the static permittivity. Band edges are the perfect crystal's in the same functional, a hybrid's from a coarse mesh plus r²SCAN's change to a fine one, and they aren't shifted to the measured gap. As a check of the size, r²SCAN's lowest structures were relaxed again in the large cell. There is no spin–orbit coupling, dispersion term or vibrational energy. Each run's spin is collinear and fixed. Open shells with no net spin were tried only on dangling bonds in a covalent crystal, or where some moments had turned over by themselves. Holes on separate anions were mostly tried only with parallel spins, so their net spin is undecided.", "known_error": "Against 60 measured levels of pairs, most of them in Si and none a deep one in an oxide, this method's HSE06 missed by 0.09 eV on average and by at most 0.42, so close levels or spins may be in the wrong order, and 14 of the 60 came out metastable or at or beyond a band's edge. Against 18 measured binding energies HSE06 missed by 0.21 eV on average and by at most 0.74, nearly always binding too strongly. Other functionals' values weren't checked against measurements. Levels in wide-gap oxides and nitrides are probably less sure, since they move with the share of exact exchange. The large cell moved about 95% of r²SCAN's levels and bindings by 0.09 eV or less, though it tends to move a layered host's further. Searching 61 defects again, with three times the random moves, found a lower state in HSE06 for 5 of them, by 0.2 to 0.5 eV, and at 7 of 183 stable charges.", "definitions": "Each charge has the lowest sites, shape and spin that were found for it, so a level may join states on unlike sites. Levels are thermodynamic. Stable charges, structures and unlabelled values are HSE06's. A level at or just beyond an edge is of a localised state, and may lie inside the real gap, above all where HSE06's is too narrow. Another functional's values are for the same charges, from its own valence band, and may lie outside its own gap. They're left out where no such state was obtained in it, or its lowest isn't counted. A state isn't counted if a carrier has over 30% of its weight spread on the far half of the atoms, so shallow, hydrogen-like levels are missing, and such a donor or acceptor shows as charged across the gap. Nor is one in which the host breaks down at an extreme charge, by joining its anions with more holes than the parts bring or by further atoms leaving their sites, though most that have a milder charge's shape do count, as do most pairs with v_O at +2. Such states weren't searched in full. A state's energy is its cell's less the perfect cell's, with its electrons exchanged at the valence band's top and no reservoir for its atoms. Its nearest atoms are in Å from its middle. An atom's moment is the spin in its share of the cell, which can be a neighbour's dangling bond's. A small v is a vacancy.", "notes_with_values_in_HSE06_unless_they_name_another_method": ["Some of these results are doubtful; see the notes after them."], "band_gap_eV": {"HSE06": 8.11, "PBE0": 8.86, "r2SCAN": 7.14}, "stable_charges_in_HSE06": [1, 0, -2], "charge_transition_levels": [{"transition": "(+1/0)", "above_valence_band_eV": {"HSE06": 0.16, "PBE0": 0.54}, "below_conduction_band_in_HSE06_eV": 7.94}, {"transition": "(0/-2)", "above_valence_band_eV": {"HSE06": 7.5, "PBE0": 7.88, "r2SCAN": 6.73, "r2SCAN_in_the_large_cell": 6.73}, "below_conduction_band_in_HSE06_eV": 0.61}], "levels_of_metastable_charges_between": [{"transition": "(0/-1)", "above_valence_band_eV": {"HSE06": 7.8, "PBE0": 8.19, "r2SCAN": 6.99, "r2SCAN_in_the_large_cell": 6.99}, "below_conduction_band_in_HSE06_eV": 0.31}, {"transition": "(-1/-2)", "above_valence_band_eV": {"HSE06": 7.19, "PBE0": 7.57, "r2SCAN": 6.47, "r2SCAN_in_the_large_cell": 6.46}, "below_conduction_band_in_HSE06_eV": 0.91}], "states": [{"method": "HSE06", "charge": 1, "stable_for_fermi_levels_eV": [0.0, 0.16], "net_spin_μB": 1, "structure": "One Ga lies on a 6-fold site of Al, with 5 O at 1.83 to 2.04 Å. Its largest moments, in μB, are 0.60 on O and 0.29 on O.", "energy_eV": {"HSE06": -3242.591}, "of_which_Kumagai_Oba_correction_eV": 0.203, "nearest_atoms": ["Ga 0.00 0.00 0.00", "O -0.75 -1.50 -0.75", "O -0.88 1.51 -0.69", "O 1.73 0.22 -0.69", "O 0.76 -1.16 1.47", "O -1.39 0.13 1.48", "O 0.90 1.49 1.65", "O 1.51 2.79 3.56"], "next_state_found": {"method": "HSE06", "higher_by_eV": {"HSE06": 0.19}, "net_spin_μB": 1, "structure": "One Ga lies on a 6-fold site of Al, with 6 O at 1.89 to 2.04 Å. Its largest moments, in μB, are 0.46 on O and 0.42 on O."}}, {"method": "HSE06", "charge": 0, "stable_for_fermi_levels_eV": [0.16, 7.5], "net_spin_μB": 0, "structure": "One Ga lies on a 6-fold site of Al, with 6 O at 1.90 to 2.05 Å.", "energy_eV": {"HSE06": -3242.426}, "of_which_Kumagai_Oba_correction_eV": 0, "nearest_atoms": ["Ga 0.00 0.00 0.00", "O -0.95 1.43 -0.80", "O -0.76 -1.54 -0.80", "O 1.71 0.11 -0.80", "O -1.48 0.01 1.41", "O 0.76 1.28 1.41", "O 0.73 -1.29 1.41"]}, {"method": "HSE06", "charge": -1, "stable_for_fermi_levels_eV": null, "net_spin_μB": 1, "structure": "One Ga lies on a 6-fold site of Al, with 6 O at 2.00 to 2.26 Å. Its largest moments, in μB, are 0.44 on Ga, 0.11 on O, 0.11 on O and 0.11 on O.", "energy_eV": {"HSE06": -3234.627}, "of_which_Kumagai_Oba_correction_eV": 0.12}, {"method": "HSE06", "charge": -2, "stable_for_fermi_levels_eV": [7.5, 8.11], "net_spin_μB": 0, "structure": "One Ga lies 0.52 Å from a 6-fold site of Al, with 6 O at 2.12 to 2.51 Å.", "energy_eV": {"HSE06": -3227.435}, "of_which_Kumagai_Oba_correction_eV": 0.574, "nearest_atoms": ["Ga 0.00 0.00 0.00", "O -1.15 1.74 -0.33", "O -0.93 -1.87 -0.33", "O 2.09 0.13 -0.33", "O -1.56 0.03 1.97", "O 0.75 -1.37 1.97", "O 0.81 1.33 1.97"]}, {"method": "HSE06", "charge": -3, "stable_for_fermi_levels_eV": null, "net_spin_μB": 1, "structure": "One Ga lies 0.78 Å from a 6-fold site of Al, with 3 O at 2.08 Å and 1 Al at 2.47 Å. Its largest moments, in μB, are 0.44 on Ga and 0.13 on Al.", "energy_eV": {"HSE06": -3218.546}, "of_which_Kumagai_Oba_correction_eV": 1.262}], "search": {"charges_tried": [-4, -3, -2, -1, 0, 1], "r2SCAN_relaxations_in_the_small_cell": 299, "r2SCAN_relaxations_in_the_main_cell": 29, "HSE06_relaxations": 8}, "host_crystal": {"lattice": "relaxed in r²SCAN", "primitive_cell_Å": ["-4.7587 0.0000 0.0000", "2.3794 -4.1212 0.0000", "-2.3794 1.3737 4.3315"], "atoms_Å": ["Al -4.7587 0.0000 1.9243", "Al 0.0000 -2.7474 2.4072", "Al -2.3794 -1.3737 0.2415", "Al -2.3794 -1.3737 4.0901", "O -3.3008 0.0000 3.2487", "O -1.4579 -2.7474 1.0829", "O -3.1083 -2.8586 3.2487", "O -1.6504 0.1112 1.0829", "O -0.7289 -1.2626 3.2487", "O -4.0298 -1.4849 1.0829"], "static_permittivity_in_r2SCAN_xx_yy_zz": [9.3, 9.3, 11.3], "supercells": {"small": {"atoms": 80, "nearest_image_Å": 9.5}, "main": {"atoms": 190, "nearest_image_Å": 12.7, "matrix": [[-2, -3, -1], [0, 2, -1], [3, 0, -1]], "k_point": [0.23, -0.23, -0.25]}, "large": {"atoms": 380, "nearest_image_Å": 16.1}}}, "notes_on_the_results": {"notes_with_values_in_HSE06_unless_they_name_another_method": ["Ga_Al(-2) has more electrons than such parts usually hold, near the conduction band, so some may be the host's own."]}, "run_times": ["search of many r²SCAN relaxations, four at a time, in the small cell, 6 runs (80 atoms): 373 to 879 s each on 16 vCPUs (AMD EPYC).", "r²SCAN relaxation, in the main cell, 30 runs: 32 to 170 s each on 8 vCPUs (AMD EPYC).", "HSE06 band edges, in the primitive cell (10 atoms): 9 s on 32 vCPUs (AMD EPYC).", "r²SCAN band edges, in the primitive cell, 2 runs (10 atoms): 8 to 29 s each on 32 vCPUs (AMD EPYC).", "HSE06 relaxation, in the main cell, 9 runs: 5 to 19 s each on one H100.", "r²SCAN relaxation, in the large cell: 32 s on 32 vCPUs (AMD EPYC).", "r²SCAN relaxation, in the large cell, 3 runs: 5 to 8 s each on one H100.", "PBE0 relaxation, in the main cell, 5 runs: 5 to 9 s each on one H100.", "PBE0 band edges, in the primitive cell (10 atoms): 10 s on 32 vCPUs (AMD EPYC)."]}